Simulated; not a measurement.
{"material": "amorphous Hf₅₁Al₃₄La₁₅ oxide", "nominal_atomic_percent": {"Al": 12.34, "Hf": 18.51, "La": 5.44, "O": 63.7}, "how_its_cells_were_made": "The learned potential PET-MAD-S 1.6 cooled 6 melts of about 101 atoms (starting temperature 4200 to 4500 K) at 92 to 98 K/ps, with its pressure corrected to DFT's, to 45% of their starting temperature, and then to 300 K in a few ps. VASP, in r²SCAN+rVV10 without spin, then relaxed each glass's atoms and volume at 0 K. Springs kept the hot anions from pairing. So fast a quench leaves more disorder than a real glass has, and the composition may really crystallise or unmix.", "cell": "Number 5 of 6. One cell's values scatter about the glass's.", "atoms_in_the_cell": {"Al": 12, "Hf": 18, "La": 6, "O": 63}, "structure": {"method": "A learned potential's quench, last relaxed in r²SCAN+rVV10 by our DFT code.", "cubic_cell_side_angstrom": 10.659, "positions_angstrom": {"Al": [[4.1, 2.96, 9.8], [8.43, 0.05, 1.1], [3.3, 8.43, 9.78], [10.43, 6.4, 6.89], [9.56, 3.5, 6.23], [8.28, 6.44, 4.17], [3.25, 0.69, 3.22], [6.31, 7.73, 0.59], [5.71, 7.05, 5.85], [8.07, 0.95, 7.52], [6.58, 8.94, 3.22], [2.0, 10.34, 5.31]], "Hf": [[4.77, 5.52, 8.75], [6.24, 9.05, 8.37], [5.58, 0.1, 5.46], [4.88, 0.21, 0.87], [6.42, 4.82, 1.16], [9.1, 7.77, 1.51], [3.06, 0.48, 8.75], [2.88, 7.61, 6.83], [6.2, 3.67, 6.73], [7.3, 2.22, 10.03], [9.21, 9.06, 8.92], [0.38, 1.28, 7.15], [0.51, 1.81, 10.61], [9.75, 4.44, 1.32], [4.27, 6.58, 3.36], [1.88, 9.24, 1.66], [0.25, 1.31, 3.34], [8.45, 5.79, 9.08]], "La": [[1.34, 5.78, 9.95], [2.93, 3.51, 5.81], [7.56, 2.19, 3.78], [2.76, 3.73, 2.0], [0.93, 6.51, 3.76], [9.06, 9.38, 5.36]], "O": [[0.92, 0.6, 8.98], [2.52, 2.18, 10.05], [9.1, 0.45, 2.76], [7.89, 8.55, 7.31], [1.49, 6.14, 6.62], [5.42, 2.3, 5.43], [0.12, 3.77, 10.24], [9.53, 9.42, 0.23], [1.99, 7.86, 0.14], [2.41, 0.95, 6.81], [9.54, 5.01, 7.5], [9.78, 2.64, 4.53], [7.87, 3.74, 2.1], [6.61, 6.18, 4.61], [9.58, 6.85, 5.41], [4.04, 7.38, 5.2], [3.2, 6.81, 8.77], [7.35, 9.16, 1.4], [9.13, 1.43, 0.01], [2.91, 9.17, 8.2], [1.02, 5.28, 1.67], [6.83, 0.96, 0.9], [7.45, 6.52, 1.41], [2.24, 2.15, 3.79], [6.25, 0.03, 3.47], [3.7, 0.05, 4.84], [0.99, 0.48, 1.38], [2.83, 5.05, 4.0], [0.15, 8.29, 2.4], [9.3, 2.24, 7.49], [4.37, 3.51, 8.11], [5.27, 7.47, 7.54], [0.74, 3.23, 6.53], [7.57, 10.6, 8.98], [5.7, 3.38, 10.58], [1.58, 8.72, 5.84], [3.75, 9.91, 2.23], [0.18, 2.8, 1.92], [10.18, 7.36, 8.36], [9.41, 5.82, 2.94], [4.15, 1.7, 1.98], [6.23, 8.76, 5.11], [3.05, 10.11, 10.54], [0.27, 0.39, 5.34], [4.78, 1.21, 9.72], [5.47, 7.84, 2.31], [8.21, 8.12, 3.48], [3.45, 4.61, 10.25], [7.87, 3.84, 5.69], [7.61, 0.57, 5.87], [1.66, 10.34, 3.53], [6.78, 5.18, 8.19], [5.62, 6.22, 10.45], [5.15, 10.39, 7.4], [4.85, 5.24, 6.45], [5.17, 8.8, 10.21], [4.89, 4.9, 2.37], [8.15, 4.2, 10.3], [7.65, 7.77, 9.69], [2.72, 7.52, 2.71], [9.71, 6.28, 0.14], [6.88, 2.25, 8.07], [9.62, 10.41, 7.49]]}}, "density": {"method": "The volume that VASP's r²SCAN+rVV10 gave after the learned potential's quench.", "known_error": "It was 4% from the measured density (root mean square) in 45 oxide glasses and dense films.", "g_per_cm3": 7.37}, "thermal_conductivity": {"method": "Calculated by the harmonic theory of Allen and Feldman, in r²SCAN+rVV10 without spin, by our plane-wave PAW DFT code. That relaxed the cell's atoms again at its volume, to 0.003 eV/Å, and found its force constants by perturbation theory, at 500 eV and Γ. They were interpolated to 4×4×4 wavevectors, with the long-ranged forces of the Born charges. A mode's diffusivity sums its couplings to the others by the heat flux, and we gave that sum's delta function a Gaussian's standard deviation of 1.2 meV, which is four spacings of the lower half of the modes. The modes have Bose–Einstein statistics, and the structure is frozen at every temperature. Anharmonicity, the long free paths of sound waves, any electrons' heat and a film's interfaces are left out.", "known_error": "It usually reads low, and it failed its check on films. For about 55 bulk oxide glasses at room temperature, it gave a median 0.8 of the measured value, and 0.65 to 1.1 for eight in ten. About a quarter of those were measured as diffusivities, which we multiplied by our own heat capacities. For 19 oxide and nitride films the median was 0.8 too, but that range was 0.5 to 1.6, and it predicted the changes between one laboratory's films no better than assuming none. In–Zn and In–Ga–Zn oxides read 0.45 to 0.75, and no oxide of Hf or Zr could be checked. Other temperatures are nearly unchecked, and the cold values can be much lower still, as Si₃N₄'s was at 100 K.", "at_300_k_w_per_m_k": 0.777, "along_x_y_and_z_at_300_k_w_per_m_k": [0.765, 0.794, 0.771], "by_temperature_w_per_m_k": {"100 K": 0.353, "150 K": 0.503, "200 K": 0.623, "250 K": 0.712, "300 K": 0.777, "400 K": 0.859, "500 K": 0.906, "600 K": 0.934}}, "dielectric_response": {"method": "Perturbation theory in r²SCAN+rVV10 by our DFT code, on a shifted 2×2×2 mesh, with the ions' part from the harmonic modes at Γ. One soft mode can dominate that part in a cell.", "known_error": "These weren't themselves checked against measurements. In 356 oxide cells both constants were a median 2% above those of a method in VASP, whose static constant erred by about 25% against measured oxides. That one was 1.6 to 1.8 times too high for five of nine films with much La or Zr, and only 0.4 to 0.6 of the four highest measured constants, those of Nb₂O₅, SrTa₂O₆, LaLuO₃ and a bismuth borate.", "electronic_dielectric_constant": 3.98, "static_dielectric_constant": 17.4, "mean_born_charges_e": {"Al": 2.93, "Hf": 4.86, "La": 4.13, "O": -2.34}}, "run_times": ["r²SCAN+rVV10 relaxation, perturbation theory with a field and Allen–Feldman sums in our DFT code (99 atoms): 645 s on 16 vCPUs (AMD EPYC)."]}